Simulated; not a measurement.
{"formula": "Y3RuAl3Ge2", "space_group": "P-62m", "property": "Mössbauer parameters", "of": {"nucleus": "99Ru"}, "method": {"name": "r²SCAN", "program": "dft", "known_error": "In our tests its isomer shifts missed 11 measured ones by 0.06 mm/s on average, of a range of 1.9."}, "notes": ["The parameters are for atoms at rest. Velocities are for the γ ray of 89.4 keV. The coupling is eQVzz, for the excited level's tabulated quadrupole moment Q of +231 mb (Stone, IAEA, INDC(NDS)-0833, 2021).", "The isomer shift is against Ru metal, from the density at the nucleus by a straight line that is fitted to the measured shifts of 11 sites. Four of those are complex ions, which we calculated in salts of our own choice. We haven't compared this nucleus's calculated couplings with measured ones."], "structure": {"cell": {"a": 6.967, "c": 4.237}, "sites": [["Y", "3f", 0.417, 0, 0], ["Ru", "1a", 0, 0, 0], ["Al", "3g", 0.7749, 0, 0.5], ["Ge", "2d", "1/3", "2/3", 0.5]], "relaxed_in": "r²SCAN", "starting_structure": "a calculated one from the Alexandria database"}, "values": {"sites": {"Ru": {"isomer_shift_mm_per_s": -0.22, "quadrupole_coupling_mm_per_s": 0.07, "Vzz_1e21_V_per_m2": 0.92, "asymmetry": 0, "Vzz_axis": "along c"}}}, "ground_state": {"method": "r²SCAN", "program": "dft", "energy_above_hull_meV_per_atom": 0, "magnetic_order": "none"}, "notes_on_the_results": {"notes": ["By Löwdin's projections, Ru's d orbitals hold 7.57 electrons, and dxy + dx²−y² − (dxz + dyz)/2 − dz² is +0.11, with z along the axis of Vzz. These counts move charge from anions to cations, so they compare only between sites with like neighbours, and to about 0.03 electron. A positive imbalance makes Vzz more positive, but uneven p orbitals, which aren't counted, often outweigh it."]}, "run_times": {"this_property": ["r²SCAN single point with electric field gradients (9 atoms, 2,736 k-points): 13 s on 16 vCPUs (AMD EPYC).", "r²SCAN single point with electric field gradients (9 atoms, 1,215 k-points): 26 s on 4 vCPUs (AMD EPYC).", "r²SCAN single point (9 atoms, 588 k-points): 21 s on 4 vCPUs (AMD EPYC).", "Together these used 6.6 vCPU-minutes."]}}